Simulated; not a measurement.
{"formula": "CmSiBO5", "space_group": "P3_1", "property": "electric field gradients and quadrupole couplings", "method": {"name": "r²SCAN", "program": "dft", "known_error": "In our tests on 74 crystals, none a known magnet or with a U, 83 quadrupole couplings lay typically 10% from the measured ones, but small ones can be far off, and in four salts with nearly degenerate d orbitals Fe's Mössbauer splittings were mostly 1.6 to 3 times too large."}, "notes": ["The gradients are for atoms at rest. Vzz is the tensor's principal value of largest size. A coupling is the size of eQVzz/h, for the isotope's tabulated quadrupole moment Q (Stone, IAEA, INDC(NDS)-0833, 2021). A site's number counts its element's sites in the structure's order.", "Spin–orbit coupling is left out, which can move the gradients at and beside Cm. In our tests it moved some heavy elements' by next to nothing, and Bi's in Bi₂Se₃ by over half.", "The gradients are those of the magnetic state, whose order, uneven filling of the orbitals or slight distortion can give a site a gradient or an asymmetry that the structure's symmetry forbids. Where it makes a site's atoms differ, the largest is given. An NQR line leaves out the hyperfine field of that order, which would split it.", "The remaining notes are on the crystal's structure and ground state.", "Nearly all the compounds of Cm from which the hull is built are copies of like elements' compounds, so a missing competing phase is likelier than usual.", "The gap in r²SCAN is typically 20 to 30% too narrow, by our tests.", "With spin–orbit coupling a gap in r²SCAN is usually too narrow, so it needn't be nearer the real one than the gap without.", "r²SCAN can choose the wrong magnetic order, or give one to a crystal that really has none."], "caution": "Some of these results are doubtful; see the notes after them.", "structure": {"cell": {"a": 6.807, "c": 6.616}, "sites": [["Cm", "3a", 0.0012, 0.4172, 0], ["Si", "3a", 0.0011, 0.4195, 0.4972], ["B", "3a", 0.1163, 0.1002, 0.3617], ["O", "3a", 0.0682, 0.0128, 0.5648], ["O", "3a", 0.139, 0.3321, 0.3482], ["O", "3a", 0.1476, 0.605, 0.6655], ["O", "3a", 0.3523, 0.1573, 0.3062], ["O", "3a", 0.5227, 0.3877, 0.6667]], "relaxed_in": "r²SCAN", "starting_structure": "a guess, made by putting other elements into another crystal's structure, with its cell estimated from like compounds, by learned potentials and a fit to DFT's volumes"}, "values": {"sites": {"Cm": {"Vzz_1e21_V_per_m2": null}, "Si": {"Vzz_1e21_V_per_m2": 4.09, "asymmetry": 0.97}, "B": {"Vzz_1e21_V_per_m2": 0.61, "asymmetry": 0.83, "Vzz_axis": "at right angles to c", "isotope": "11B", "quadrupole_coupling_size_MHz": 0.596, "highest_NQR_line_MHz": 0.33}, "O1": {"Vzz_1e21_V_per_m2": -9.27, "asymmetry": 0.97, "isotope": "17O", "quadrupole_coupling_size_MHz": 5.74, "highest_NQR_line_MHz": 1.52}, "O2": {"Vzz_1e21_V_per_m2": 7.21, "asymmetry": 0.42, "isotope": "17O", "quadrupole_coupling_size_MHz": 4.47, "highest_NQR_line_MHz": 1.3}, "O3": {"Vzz_1e21_V_per_m2": 4.21, "asymmetry": 0.23, "isotope": "17O", "quadrupole_coupling_size_MHz": 2.61, "highest_NQR_line_MHz": 0.774}, "O4": {"Vzz_1e21_V_per_m2": 7.4, "asymmetry": 0.54, "isotope": "17O", "quadrupole_coupling_size_MHz": 4.58, "highest_NQR_line_MHz": 1.31}, "O5": {"Vzz_1e21_V_per_m2": 4.04, "asymmetry": 0.51, "isotope": "17O", "quadrupole_coupling_size_MHz": 2.5, "highest_NQR_line_MHz": 0.717}}}, "ground_state": {"method": "r²SCAN", "program": "dft", "energy_above_hull_meV_per_atom": 0, "magnetic_order": "ferrimagnetic", "kind_of_order_is_decided_in_this_method": false}, "notes_on_the_results": {"notes": ["In 10²¹ V/m², Vzz comes out as −44.9 (asymmetry 0.50) at Cm. That isn't given as a value, since the f shell may be partly filled, and this calculation can't be relied on for which of its orbitals are filled.", "By Löwdin's projections, B's p orbital along the axis of Vzz holds 0.57 electrons, and the two across it 0.60 each on average. These counts move charge from anions to cations, so they compare only between sites with like neighbours, and to about 0.03 electron. In our tests an imbalance of under 0.2 electron followed the gradient poorly.", "Where the asymmetry is near 1, Vzz's sign and axis say little.", "The remaining notes are on the crystal's structure and ground state.", "The magnetic order is undecided, since the lowest states are too close to rank with confidence."]}, "run_times": {"this_property": ["r²SCAN single point with electric field gradients (24 atoms, 150 k-points, spin-polarised): 93 s on 16 vCPUs (Intel Xeon).", "r²SCAN single point (24 atoms, 150 k-points, spin-polarised): 1.8 min on 16 vCPUs (Intel Xeon).", "Together these used 54 vCPU-minutes."]}}